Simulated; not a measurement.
{"formula": "RhTe", "space_group": "P6_3/mmc", "property": "Raman spectrum", "method": {"name": "harmonic modes at Γ, from force constants by perturbation theory in r²SCAN", "program": "The DFT code, with our own scripts for the modes and their symmetries", "known_error": "In our tests on 8 metals, half of 23 measured Raman lines were met within 2.1%, but three were 13 to 15% off."}, "notes": ["The lines' areas aren't calculated.", "The k-points can move a metal's low modes far: in our tests a denser mesh raised one by half in one metal, and made a large imaginary one real in another.", "The values leave out spin–orbit coupling.", "The remaining notes are on the crystal's structure and ground state.", "A real form can lie above another if it is made at high pressure or temperature. DFT can also misrank two forms, as r²SCAN puts rutile above anatase, and hcp Co above bcc."], "caution": "Some of these results are doubtful; see the notes after them.", "values": {"lines_allowed_by_symmetry": 1, "strongest_line_cm-1": 140, "strongest_line_percent_of_area": null, "strongest_line_efficiency_1e-9_per_cm_per_sr": null, "total_efficiency_1e-9_per_cm_per_sr": null, "lines": [{"frequency_cm-1": 140, "symmetry": "E2g", "kinetic_energy_and_motion": "Te 100%"}], "optical_modes_by_where_symmetry_allows_them": {"Raman": "E2g", "infrared": "A2u + E1u", "neither Raman nor infrared": "B1g + B2u + E2u"}}, "structure": {"cell": {"a": 4.021, "c": 5.708}, "sites": [["Rh", "2a", 0, 0, 0], ["Te", "2c", "1/3", "2/3", 0.25]], "relaxed_in": "r²SCAN", "starting_structure": "a measured one from the Crystallography Open Database"}, "ground_state": {"method": "r²SCAN", "program": "dft", "energy_above_hull_meV_per_atom": 54, "magnetic_order": "none"}, "notes_on_the_results": {"notes": ["In r²SCAN the crystal has no gap, so any laser would be in resonance.", "A separate calculation of its harmonic spectrum, by frozen waves, found no imaginary mode at its own wavevectors.", "The remaining notes are on the crystal's structure and ground state.", "The crystal lies 54 meV per atom above another structure of this formula, one built by analogy with a form of Rh₂SnTe, in space group P2_1/c."]}, "run_times": {"this_property": ["r²SCAN DFPT Γ-point phonons with their ground state (4 atoms, 3,072 k-points): 4.0 min on 16 vCPUs (AMD EPYC)."]}}